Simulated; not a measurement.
{"formula": "RuS2", "space_group": "Pa-3", "property": "point defect", "of": {"defect": "As on S's site"}, "method": {"name": "HSE06 supercell at one k-point, with the atoms held where r²SCAN left them after a search in PBEsol, and corrected for its size", "program": "VASP 6.6.1, with our DFT code for the band gap and the permittivities, and pydefect 0.10.1 for the correction", "known_error": "Only two deep acceptors' levels were checked, which were 0.06 and 0.13 eV deeper than measured."}, "notes": ["Charges from +1 to −1 were calculated, in a supercell of 48 atoms whose images lie 9.8 Å apart. There, at one mean-value k-point, away from Γ, VASP relaxed six defect structures with PBEsol, and then, with r²SCAN, the best at each charge that the defect held. A relaxation stops, often at its first step in the second functional, once it is predicted to gain under 4 meV more in the first or 8 meV in the second, and that gain is counted. One that runs out of steps may have up to 50 meV left. The size correction (after Kumagai and Oba) uses a static permittivity of 17.5.", "Only the nearest neighbours are listed, so longer bonds may be left out."], "caution": "Some of these results are doubtful; see the notes after them.", "values": {"host_band_gap_eV": 1.73, "stable_charges": [0, -1], "transition_levels": [{"charges": "0/-1", "above_valence_band_eV": null, "below_conduction_band_eV": null}]}, "structure": {"cell": {"a": 5.632}, "sites": [["Ru", "4a", 0, 0, 0], ["S", "8c", 0.3879, 0.3879, 0.3879]], "relaxed_in": "r²SCAN", "starting_structure": "a measured one from the Crystallography Open Database"}, "ground_state": {"method": "r²SCAN", "program": "our DFT code", "energy_above_hull_meV_per_atom": 0, "magnetic_order": "none"}, "notes_on_the_results": {"notes": ["VASP then ran HSE06 on two of the defect's structures and on the perfect cell, with the atoms held. Those are the states that were stable in r²SCAN or might become so, and the hybrid hasn't tested any other charge. The valence-band top is the perfect cell's highest level, moved by r²SCAN's step from its k-point to the true top, and the gap of 1.7 eV is HSE06's by our DFT code.", "A carrier is widely spread in the hybrid. In so small a cell its exchange with itself and the size correction then make its level too deep, so that isn't settled. In our tests such acceptors came out 0.15 to 0.35 eV deeper than measured.", "As the Fermi level rises through the gap, the defect's charge goes from 0 to −1. (0/−1) isn't settled, and came out 0.62 eV above the valence-band top and 1.11 eV below the conduction-band bottom. No positive state was found to be stable in the gap.", "Counting from the valence-band top, the study from r²SCAN's energies, in the same gap, has (0/−1) shallow, about 0.056 eV from the valence-band top by a hydrogen-like model.", "At a charge of −1, it has 1 S at 2.26 Å and 3 Ru at 2.40 Å, where S had 1 S at 2.19 Å and 3 Ru at 2.36 Å. At a charge of 0, with one unpaired electron and 63% of the atoms' spin on three Ru and one As, it has 1 S at 2.26 Å and 3 Ru at 2.39 to 2.43 Å, where S had 1 S at 2.19 Å and 3 Ru at 2.36 Å.", "At a charge of 0, HSE06 leaves a force of 0.7 eV/Å, net of any in the perfect cell, on an atom, so that state might gain up to some tenths of an eV by relaxing. At a charge of 0 a carrier has a wide orbital, which in so small a cell gains up to 0.18 eV too much by exchange with itself, so it may be bound that much less.", "The remaining notes are on the crystal's structure and ground state.", "An estimate puts this formula's other structure higher. It rests on a stored DFT result in ABINIT's r²SCAN, shifted by a fit to the scale of our DFT code's r²SCAN. Only the shift depends on a structure that a learned potential relaxed.", "At its size, the gap in r²SCAN is typically 20 to 40% too narrow, by our tests, and can be under half the real one."]}, "run_times": {"this_property": ["Our DFT code, r²SCAN single point (12 atoms, 54 k-points): 6 s on 4 vCPUs (AMD EPYC).", "Our DFT code, HSE06 single point with band energies (12 atoms, 5×5×5 k-mesh, bands at 3 k-points): 54 s on 16 vCPUs (AMD EPYC).", "Our DFT code, r²SCAN single point with band energies (12 atoms, 5×5×5 k-mesh, bands at 4 k-points): 6 s on 4 vCPUs (AMD EPYC).", "Our DFT code, r²SCAN DFPT Γ-point phonons, permittivity and Born charges with their ground state (12 atoms, 128 k-points, further k-points of its own for the field's response): 30 s on 16 vCPUs (AMD EPYC).", "pydefect, finite-size charge corrections, 7 runs: 2 to 3 s each on 4 vCPUs, summing to 17 s.", "Its runs, timed or not, include those on the perfect crystal, and the semilocal search for the defect's structures."]}}